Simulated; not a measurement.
{"formula": "SrCa3Hf4O12", "space_group": "Pm", "property": "point defect", "of": {"defect": "O vacancy", "site": ["O", "1b", 0.0891, 0.5, 0.4894]}, "method": {"name": "r²SCAN supercell at one k-point, searched from several starting structures in PBEsol, corrected for its size, and set against HSE06's band edges", "program": "VASP 6.6.1, with our DFT code for the band edges and the permittivity, and pydefect 0.10.1 for the correction", "known_error": "Seven anion vacancies' levels were 0.6 eV from measured ones on average; formation energies were 0.5 eV off for Schottky and Frenkel pairs, nearly all in halides, and a like calculation of neutral oxygen vacancies was 0.8 eV off."}, "notes": ["The remaining notes are on the crystal's structure and ground state.", "The gap in r²SCAN is typically 20 to 30% too narrow, by our tests."], "caution": "Some of these results are doubtful; see the notes after them.", "values": {"host_band_gap_eV": 6.07, "stable_charges": [2, 1, 0], "further_charges_may_be_stable": true, "transition_levels": [{"charges": "+2/+1", "above_valence_band_eV": 3.65, "below_conduction_band_eV": 2.42}, {"charges": "+1/0", "above_valence_band_eV": 4.54, "below_conduction_band_eV": 1.53}], "formation_energy_with_fermi_level_at_valence_band_top_eV": {"+2": -6.95, "+1": -3.3, "0": 1.24}, "formation_energy_with_fermi_level_in_mid_gap_eV": -0.88, "growth_for_these_energies": {"favours_the_defect": "most", "chemical_potentials_from_elements_at_0_K_eV": {"O": -5.9}, "in_equilibrium_with": ["the phases into which the crystal would decompose, in its place", "solid CaHfO₃ from the Materials Project", "solid CaO from the Materials Project", "solid Hf₆O (structure by analogy)"]}, "opposite_growth": {"chemical_potentials_from_elements_at_0_K_eV": {"O": -1.1}, "in_equilibrium_with": ["the phases into which the crystal would decompose, in its place", "O₂ gas at 1000 K and 1 bar"], "adds_to_formation_energy_eV": 4.8}, "unpaired_electrons": {"+2": 0, "+1": 1, "0": 0}, "capture_of_a_carrier": {"charge_before": 1, "captures": "hole", "zero_phonon_line_eV": 3.65, "relaxation_energy_eV": 1.16, "mean_phonon_energy_meV": 52, "huang_rhys_factor": 22.4, "classical_barrier_to_nonradiative_capture_eV": 1.34, "emission_peak_if_radiative_eV": 2.49, "emission_width_at_300_K_eV": 0.66}}, "structure": {"cell": {"a": 5.61, "b": 8.022, "c": 5.752, "beta": 89.91}, "sites": [["Sr", "1a", -0.0015, 0, -0.0039], ["Ca", "1a", 0.4754, 0, 0.5063], ["Ca", "1b", 0.4986, 0.5, 0.415], ["Ca", "1b", 0.9782, 0.5, 0.9064], ["Hf", "2c", 0.4884, 0.2531, 0.9591], ["Hf", "2c", 0.9896, 0.2522, 0.4565], ["O", "1a", 0.5664, 0, 0.9201], ["O", "1a", 0.8894, 0, 0.4405], ["O", "1b", 0.0891, 0.5, 0.4894], ["O", "1b", 0.3858, 0.5, 1.0015], ["O", "2c", 0.1965, 0.2093, 0.7491], ["O", "2c", 0.2914, 0.1982, 0.2582], ["O", "2c", 0.6947, 0.3063, 0.6648], ["O", "2c", 0.7904, 0.3024, 0.1591]], "relaxed_in": "r²SCAN", "starting_structure": "a calculated one from the Materials Project"}, "ground_state": {"method": "r²SCAN", "program": "our DFT code", "energy_above_hull_meV_per_atom": 8, "magnetic_order": "none"}, "notes_on_the_results": {"notes": ["Charges from +2 to 0 were calculated, in a supercell of 80 atoms whose images lie 11.2 Å apart. There, at one mean-value k-point, away from Γ, VASP relaxed eight defect structures with PBEsol, and then, with r²SCAN, the best at each charge that the defect held. A relaxation stops, often at its first step in the second functional, once it is predicted to gain under 4 meV more in the first or 8 meV in the second, and that gain is counted. One that runs out of steps may have up to 50 meV left. The size correction (after Kumagai and Oba) uses a static permittivity of 24 to 37 by axis. Of three sites it is on the one that is lowest at a charge of +2, by 0.18 and 0.24 eV in PBEsol. Its other charges were started only there, and on another site its levels may differ. Of the eight sites that O has, only three were calculated.", "Aligned by the mean electrostatic potential, HSE06's valence-band top lies 0.73 eV below r²SCAN's, and its conduction-band bottom 0.32 eV above r²SCAN's, whose gap is 5.02 eV with the supercell's settings. These values leave out spin–orbit coupling, which narrows the ground state's gap by 0.08 eV. Unless it is said below, a deep level stays put while those edges move, so its depth changes by that edge's shift.", "At a charge of +2, its 2 nearest Hf (at first 2.07 Å away) move about 0.25 Å outwards, and its 2 nearest Ca (at first 2.34 to 2.48 Å away) move about 0.2 Å outwards. At a charge of +1, with one unpaired electron and 49% of the atoms' spin on two Hf, its 2 nearest Hf (at first 2.07 Å away) move about 0.1 Å outwards, and its 2 nearest Ca (at first 2.34 to 2.48 Å away) move about 0.1 Å outwards. At a charge of 0, its 2 nearest Hf (at first 2.07 Å away) move by under 0.05 Å on average, and its 2 nearest Ca (at first 2.34 to 2.48 Å away) move about 0.05 Å outwards.", "These energies put the crystal 8 meV per atom above its competing phases of other formulas, which is within the functional's error, so it is taken as level with them, which narrows the chemical potentials' range or fixes them.", "At a charge of +1 the defect can capture a hole from the valence-band top, which frees 3.65 eV. The atoms then move, by 3.1 amu^½ Å in mass-weighted distance, and give 1.16 eV to phonons, so the emission peaks at 2.49 eV. Of that relaxation, 0.37 eV is the correction for the cell's size, mostly for the ions' polarisation beyond it. The motion and its forces are only those within the cell. By the forces that set off that motion, the phonons' mean energy is 52 meV, and so the Huang–Rhys factor is 22. That makes the band 0.58 eV wide at half its height in the cold, and 0.66 eV at 300 K. The two states' parabolas cross 1.3 eV up, which is the classical barrier to capture without light. Any error in HSE06's gap passes into these energies. Stiff modes rule the phonons' mean energy, so the Huang–Rhys factor is a lower bound. The hole is taken from its band's edge, though by this method it first traps itself in this crystal, by 0.72 eV, which would lower the zero-phonon line by as much. In our tests in GaN, this method's emission peaks were 0.15 to 0.9 eV too low.", "No run was made at a negative charge, since the search stops where PBEsol shows no level of the defect's own for more electrons, so such a state isn't ruled out.", "O₂ is taken as no richer than at 1000 K and 1 bar, and all else is at 0 K. With the Fermi level less than 3.48 eV above the valence-band top its energy is below zero, so it would form until it had pushed the Fermi level back.", "HSE06 often makes so wide a gap too narrow, by a few tenths of an eV or, in the widest, by over 2 eV, so levels may lie further from one edge or both than is given, and one just inside the true gap may be missed. The edges' error also passes into the formation energies of charged states, and of those with a shallow or localised carrier."]}, "run_times": {"this_property": ["Our DFT code, r²SCAN single point (20 atoms, 36 k-points): 23 s on 4 vCPUs (Intel Xeon).", "Our DFT code, HSE06 single point with band energies (20 atoms, 24 k-points, bands at 1 k-point): 90 s on 16 vCPUs (Intel Xeon).", "Our DFT code, r²SCAN single point with band energies (20 atoms, 84 k-points, bands at 4 k-points): 39 s on 4 vCPUs (Intel Xeon).", "Our DFT code, r²SCAN DFPT Γ-point phonons, permittivity and Born charges with their ground state (20 atoms, 36 k-points, further k-points of its own for the field's response): 93 s on 16 vCPUs (AMD EPYC).", "pydefect, finite-size charge corrections, 10 runs: 2 to 3 s each on 4 vCPUs, summing to 22 s.", "Its runs, timed or not, include those on the perfect crystal, and any on an element, but not those behind its hull of competing phases."]}}